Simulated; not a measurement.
{"formula": "CaBi2F12", "space_group": "P-1", "property": "spin–orbit splittings at the band edges", "method": {"name": "r²SCAN with spin–orbit coupling", "program": "dft", "known_error": "In our tests on 11 semiconductors with no atom heavier than tellurium, r²SCAN's split-off energies were typically 5% under the measured ones (in Carrier and Wei, arXiv:cond-mat/0403409), while its gaps are usually too narrow, and its spin splittings have had only one test against measurement (Sakano et al., arXiv:1205.3005)."}, "notes": ["The bands, and so the gap, were made self-consistent with spin–orbit coupling, with no atom moved.", "The crystal has an inversion, which with time reversal keeps every level twofold, so no band's spins are split.", "The remaining notes are on the crystal's structure and ground state.", "The gap of a halide in r²SCAN+rVV10 is typically 25 to 35% too narrow, by our tests."], "values": {"r²SCAN_gap_without_the_coupling_eV": 3.54, "r²SCAN_gap_with_the_coupling_eV": 3.58, "valence_top_at": "Γ", "conduction_bottom_at": "Γ", "valence_spin_splitting_meV": 0, "valence_spin_splitting_coefficient_α_eV_Å": 0, "conduction_spin_splitting_meV": 0, "conduction_spin_splitting_coefficient_α_eV_Å": 0}, "structure": {"cell": {"a": 5.082, "b": 5.732, "c": 8.792, "alpha": 104.57, "beta": 91.19, "gamma": 115.88}, "sites": [["Ca", "1a", 0, 0, 0], ["Bi", "2i", 0.2259, 0.4734, 0.7163], ["F", "2i", 0.1864, 0.7316, 0.6163], ["F", "2i", 0.1999, 0.7559, 0.2877], ["F", "2i", 0.2156, 0.7254, 0.9275], ["F", "2i", 0.2892, 0.2653, 0.8595], ["F", "2i", 0.2976, 0.2461, 0.531], ["F", "2i", 0.3304, 0.2846, 0.2187]], "relaxed_in": "r²SCAN+rVV10", "starting_structure": "a guess, made by putting other elements into another crystal's structure, and relaxing or resizing it with learned potentials"}, "ground_state": {"method": "r²SCAN+rVV10", "program": "dft", "energy_above_hull_meV_per_atom": 0, "magnetic_order": "none"}, "notes_on_the_results": {"notes": ["Without the coupling, neither edge is a threefold level that lies clear of the other bands, so no split-off energy is given."]}, "run_times": {"this_property": ["r²SCAN single point (15 atoms, 48 k-points): 9 s on 4 vCPUs (AMD EPYC).", "r²SCAN single point (15 atoms, 192 k-points): 11 s on 16 vCPUs (AMD EPYC).", "r²SCAN single point with band energies (15 atoms, 48 k-points, bands at 144 k-points): 13 s on 16 vCPUs (AMD EPYC).", "r²SCAN single point with band energies (15 atoms, 48 k-points, bands at 22 k-points): 13 s on 4 vCPUs (AMD EPYC).", "r²SCAN+SOC single point with band energies (15 atoms, 48 k-points, with a search for the band edges over many further k-points): 15 s on 16 vCPUs (AMD EPYC).", "Together these used 12 vCPU-minutes."]}}